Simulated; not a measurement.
{"fragment": "NiF", "formula": "NiF", "face": "NiSi₂(111)", "about": "Part of a network of reactions for the thermal atomic layer deposition of NiSi2 on itself. The slab was cut from the crystal at rev-vdW-DF2's lattice (a = 5.437 Å), and is 10.9 Å thick, with its lowest 50% of atoms held and Si outermost. In rev-vdW-DF2 it had the lowest surface energy of 18 endings of 9 low-index faces that aren't polar, each in its smallest cell, at chemical potentials midway between those of the film's equilibria with its two neighbouring solids. In rev-vdW-DF2's tests of this slab with Cl, CO and an adatom, a finer k-mesh than the energies' moved an energy of adsorption by up to 0.02 eV (2.5%), a wider cell (where the site was the same) by 0.009 eV (1.1%), and more held layers by 0.01 eV (1.2%), where the percentages are of those energies' mean size.", "method": "Plane-wave PAW DFT. rev-vdW-DF2 made the structures and vibrations, from starts that learned potentials proposed, and r²SCAN+rVV10, optB88-vdW and RPBE are single points on those structures. optB88-vdW is close kin to rev-vdW-DF2, so their agreement shows little, and RPBE has no dispersion, so it binds large fragments too weakly. A star marks what is adsorbed. Each fragment is alone in its cell on a clean face, where a film that grows is crowded and rough. Energies are electronic, with no zero-point energy unless they say so. The slab is Ni36Si72, with its lowest 54 atoms held, in a cell of 1.15 nm² by 27.5 Å, with a dipole correction. Its k-mesh is 2×2 shifted for structures and 3×3 shifted for energies, which are extrapolated from a Gaussian smearing of 0.2 eV. Each energy had a search for lower electronic states. rev-vdW-DF2's also tested for a magnet, and the other methods have spin only where it found one. Free molecules and solids were relaxed in rev-vdW-DF2 too, in cells and meshes of their own, and each method has one cutoff for them and the slab. Atoms count as bonded within 1.22 times the sum of their covalent radii plus 0.1 Å, and hollows of different stacking aren't told apart. Wavenumbers are with the slab held still, so by the reduced mass the stretch of a bond to one of its atoms is too low, by up to about half where that atom is much the lighter.", "search": "The learned potential PET-MAD relaxed 40 starts, which were made by docking it at random sites. It then tried 16 changes to the lowest. Another learned potential relaxed 48 more starts. DFT relaxed 2 of the proposed structures.", "known_errors": ["Against 9 binding energies of H, O and small molecules on Ru, Rh and Ir, derived from measurements, the mean absolute error was 0.33 eV (29% of the mean size) in rev-vdW-DF2, 0.49 (43%) in r²SCAN+rVV10, 0.33 (29%) in optB88-vdW and 0.29 (25%) in RPBE. In rev-vdW-DF2, all of them were too strong. RPBE's error is mostly that of NH₃ and two alkanes, which it binds too weakly or not at all. In rev-vdW-DF2, 7 differences between them of over 0.2 eV (0.61 on average) were 25% off, and 100% had the right sign. So rev-vdW-DF2 missed our pass mark (0.2 eV and 25%, with differences under 50% off and 85% right in sign). Trends between faces are barely tested. No measured case had a halogen, a precursor or a large ligand, or was on Mo or a compound.", "In all 26 whole reactions that were checked against tabulated enthalpies (of metal halides, carbonyls and RuO₄), all four methods put the way from the gaseous precursor to the film too far uphill, by a mean 1.6 to 1.9 eV a molecule (47% to 57% of the mean size). Their spread doesn't show this error, and how it's shared among the steps is unknown.", "A random 75 early fragments were searched again, about three times as hard and from another seed. In rev-vdW-DF2 that found a state over 0.1 eV lower (3% of a mean formation energy) in 6 of them, by at most 0.8 eV. The larger ones among them had had about 50 to 65 starts on PET-MAD, where later ones have 112."], "first_starts_that_became_something_else_on_PET-MAD": {"Ni* + F*": 26}, "formation_energy_eV": {"reaction": "Ni(solid) + HF(g) → NiF* + 0.5 H2(g)", "rev-vdW-DF2": -0.2, "r²SCAN+rVV10": -0.18, "optB88-vdW": -0.25, "RPBE": -0.17, "range": "0.08 eV, 40% of their mean size (0.07 eV without RPBE)", "signs": "agree"}, "in_rev-vdW-DF2": {"bonded": "Ni to 3 Ni and 4 Si", "bonds_to_the_slab_Å": {"Ni1–Si(s)": [2.28, 2.32, 2.33, 2.33], "Ni1–Ni(s)": [2.64, 2.64, 2.65]}, "own_bonds_Å": {"Ni1–F2": 1.82}, "bader_charge_e": -0.54, "bader_charges_e": {"Ni1": 0.12, "F2": -0.66}, "work_function_eV": {"clean": 4.74, "with_it": 5.6}, "d_band_centre_of_the_bonded_atoms_when_clean_eV": -2.67, "largest_move_of_a_slab_atom_Å": 0.15, "wavenumbers_cm-1": "53 54 152 153 166 537", "poses_and_their_eV_above_it_on_the_structures_mesh": [["Ni to 3 Ni and 4 Si", 0.0], ["Ni to 1 Ni and 3 Si", 0.32]], "structure_Å": "Ni1 0.00 0.00 0.69; F2 0.03 -0.02 2.52; Si(s) 0.00 0.00 -1.59; Ni(s) -1.92 -1.11 -0.75; Ni(s) 0.00 2.21 -0.75; Ni(s) 1.93 -1.11 -0.75; Si(s) -1.94 1.12 0.07; Si(s) 0.00 -2.24 0.06; Si(s) 1.94 1.12 0.07"}, "run_times": ["a search for a fragment's poses with the learned potential PET-MAD (110 atoms): 293 s on 16 vCPUs (AMD EPYC).", "relaxations with a learned potential, and not DFT (110 atoms): 7 s on one shared H100.", "rev-vdW-DF2 relaxation of a slab, 3 runs (108 to 110 atoms): 33 to 200 s each on 16 vCPUs (AMD EPYC, Intel Xeon).", "rev-vdW-DF2 single point on a slab, with a search for lower electronic states, 3 runs (108 to 110 atoms): 26 to 305 s each on 16 vCPUs (AMD EPYC).", "r²SCAN+rVV10 single point on a slab, with a search for lower electronic states, 2 runs (108 to 110 atoms): 128 to 175 s each on 16 vCPUs (AMD EPYC).", "optB88-vdW single point on a slab, with a search for lower electronic states, 2 runs (108 to 110 atoms): 47 to 64 s each on 16 vCPUs (AMD EPYC).", "RPBE single point on a slab, with a search for lower electronic states, 2 runs (108 to 110 atoms): 45 to 53 s each on 16 vCPUs (AMD EPYC).", "rev-vdW-DF2 force constants of an adsorbate by finite differences in the DFT code (110 atoms): 256 s on 16 vCPUs (AMD EPYC)."]}